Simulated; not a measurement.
{"formula": "SrPt2InGe", "space_group": "P2_1/m", "property": "relaxed structure and formation energy", "method": {"name": "r²SCAN", "program": "our DFT code", "known_error": "On alloys and other crystals with few anions or none in our tests, it missed measured formation enthalpies by 0.05 eV per atom and volumes by 1.5% on average. Its competing phases and elements may have used any of our builds. Put on one zero, their energies agreed within 0.13 meV per atom in nine of ten, but about one magnetic run in fifty ended in another state."}, "notes": ["The values with spin–orbit coupling rest on a further run, with no atom moved. All the others leave it out. In our tests on six compounds, our DFT code and VASP differed by 0.01 eV per atom on average in the coupling's effect on the formation energy.", "The hull is built from a list of measured and predicted phases of these elements, in the same method. Most of those were relaxed by a learned potential and then loosely by DFT, which in a few left the potential's cell as it was.", "In our tests the cohesive energies of 22 transition metals missed by 0.4 eV per atom on average, and a compound carries its elements' errors in proportion.", "The states at the Fermi level are averaged over about 0.1 eV.", "A label such as Pt1 counts that element's sites, in the structure's order.", "The formation energy is relative to fcc Sr (ferromagnetic in r²SCAN, unlike the real metal; the moments lower that metal by about 8 meV per Sr atom), fcc Pt, tetragonal In and diamond Ge."], "structure": {"cell": {"a": 4.58, "b": 4.477, "c": 10.411, "beta": 90.75}, "sites": [["Sr", "2e", 0.2502, 0.25, 0.235], ["Pt", "2e", 0.2582, 0.25, 0.6538], ["Pt", "2e", 0.7971, 0.25, 0.0052], ["In", "2e", 0.7532, 0.25, 0.502], ["Ge", "2e", 0.2857, 0.25, 0.8904]], "relaxed_in": "r²SCAN", "before_relaxation": {"source": "a calculated one from the Open Quantum Materials Database", "space_group": "P2_1/m", "cell": {"a": 4.629, "b": 4.516, "c": 10.453, "beta": 90.78}, "sites": [["Sr", "2e", 0.2483, 0.25, 0.2357], ["Pt", "2e", 0.2612, 0.25, 0.6546], ["Pt", "2e", 0.7983, 0.25, 0.0046], ["In", "2e", 0.7539, 0.25, 0.5021], ["Ge", "2e", 0.2901, 0.25, 0.8919]]}}, "values": {"formation_energy_eV_per_atom": -0.863, "energy_above_hull_meV_per_atom": 0, "cohesive_energy_eV_per_atom": 4.75, "band_gap_eV": 0.0, "states_at_fermi_level_per_eV_per_atom": 0.47, "unenhanced_sommerfeld_coefficient_mJ_per_K2_per_mol_of_atoms": 1.11, "density_g_per_cm3": 10.35, "volume_Å3_per_atom": 21.35, "magnetic_order": "none", "formation_energy_with_spin_orbit_eV_per_atom": -0.834, "band_gap_with_spin_orbit_eV": 0.0, "states_at_fermi_level_with_spin_orbit_per_eV_per_atom": 0.46, "dimensions_of_bonding": 3, "is_polar": false, "nearest_neighbours_Å": {"Pt–Ge": 2.46, "Pt–In": 2.76, "Sr–Pt": 3.15}, "neighbours": {"Sr": "8 Pt at 3.15 to 3.49 Å, 5 Ge (2 at 3.36, 2 at 3.56 and 1 at 3.59 Å) and 4 In (2 at 3.54, 1 at 3.59 and 1 at 3.62 Å)", "Pt1": "1 Ge at 2.46 Å, 4 In (2 at 2.76 and 2 at 2.78 Å) and 4 Sr (2 at 3.37 and 2 at 3.44 Å)", "Pt2": "4 Ge (2 at 2.52, 1 at 2.55 and 1 at 2.62 Å), 2 Pt at 2.91 Å and 4 Sr (1 at 3.15, 2 at 3.36 and 1 at 3.49 Å)", "In": "4 Pt (2 at 2.76 and 2 at 2.78 Å), 4 In (2 at 3.18 and 2 at 3.22 Å) and 4 Sr (2 at 3.54, 1 at 3.59 and 1 at 3.62 Å) [distorted cuboctahedron]", "Ge": "5 Pt at 2.46 to 2.62 Å and 5 Sr (2 at 3.36, 2 at 3.56 and 1 at 3.59 Å)"}, "shortest_distances_of_other_pairs_Å": {"Ge–Ge": 3.74}, "lowest_mixture_of_other_formulas": [{"formula": "SrPtGe", "space_group": "P2_13", "share_of_atoms": 0.6, "formation_energy_eV_per_atom": -0.996, "structure_is_from": "the Materials Project"}, {"formula": "PtIn", "space_group": "P6_3/mmc", "share_of_atoms": 0.4, "formation_energy_eV_per_atom": -0.626, "structure_is_from": "OQMD"}], "energy_above_that_mixture_meV_per_atom": -15}, "notes_on_the_results": {"notes": ["DFT reaches this structure both by itself and after a learned potential has taken the relaxation's first steps. No distortion of lower symmetry was looked for, except any that an order of spins or orbitals brings, so the crystal may be unstable against one.", "Another structure of this formula, one from OQMD in space group P4/nmm, lies 2 meV per atom above the crystal, which counts as a tie, and has nearly the same volume.", "No lower state came from starting with parallel spins."]}, "run_times": {"relaxation_and_ground_state": ["The learned potential PET-MAD, first guess at the structure, which DFT may not use (10 atoms): 12 s on 4 vCPUs (AMD EPYC).", "Our DFT code, r²SCAN single point, 3 runs (10 atoms): from 15 s (168 k-points, light settings) to 19 s (50 k-points, spin-polarised) on 4 vCPUs (AMD EPYC), summing to 51 s.", "Our DFT code, r²SCAN single point, 3 runs (10 atoms): from 9 s (168 k-points, spin-polarised, light settings) to 13 s (432 k-points) on 16 vCPUs (AMD EPYC), summing to 34 s.", "Our DFT code, r²SCAN relaxation, 2 runs (10 atoms): 11 s (72 k-points, 5 steps) and 26 s (196 k-points, 11 steps) on 16 vCPUs (AMD EPYC).", "Our DFT code, r²SCAN single point with band energies (10 atoms, 210 k-points, bands at 303 k-points): 17 s on 16 vCPUs (AMD EPYC).", "Our DFT code, r²SCAN single point with density of states (10 atoms, 96 k-points, 768-point k-mesh for the density of states): 16 s on 16 vCPUs (AMD EPYC).", "Our DFT code, r²SCAN+SOC single point with density of states (10 atoms, 96 k-points, 768-point k-mesh for the density of states): 53 s on 16 vCPUs (AMD EPYC).", "Together these used 46 vCPU-minutes."]}}